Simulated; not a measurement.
{"kind": "a ferroelectric domain wall's energy and its barrier to moving", "material": "ZnO", "phase": "wurtzite (P6₃mc), whose non-polar parent has flat hexagonal layers. That phase is assumed, and needn't be the stable one, nor switch in practice", "condition": "a bulk crystal strained across its polar axis, by −3% in both directions, with c relaxed, as in a film", "wall": "180° wall on (11-20), the armchair inversion boundary", "method": "Plane-wave PAW DFT at 0 K, with no applied field and no zero-point energy, in our DFT code, whose builds are named with the runs below. The main method is r²SCAN+rVV10, on whose forces the structures were relaxed. The periodic cell has 60 sites and two walls, and is 23 Å long. Its first two vectors are the single domain's, and its third was free, under that domain's own stress, so that the energies are enthalpies. The two domains were joined at a plane and relaxed, from 3 starts. The learned potential PET-MAD then relaxed 15 shaken or shifted copies of one wall, and found no other low form that passed our tests. The step is a climbing elastic band of 7 images, on which one wall moves by 1.56 Å to its next like place, everywhere at once. PET-MAD relaxed 4 starting paths, and DFT 1 of them, with steps that the potential proposed. All that was done again in r²SCAN and PBEsol, each from its own relaxed crystal. The values in LDA and HSE06 are single points on the main method's structures, stretched to each one's own lattice, which tend to agree better than separate relaxations would. Our DFT code's energies are on a 4×4×1 k-mesh through Γ, where the relaxations had it shifted, at a cutoff of 540 eV (510 in HSE06). Its search for lower electronic states was on for each of those points, which were closed shells, without spin. A real wall moves far more easily, by small nuclei and with the help of heat.", "numerical_checks": "In a few early wurtzites and PbTiO₃, VASP's wall energies and barriers on the same structures lay within 3% of these. In 19 walls a search three times as wide changed no energy by over 0.1%, and lowered no barrier by over 3.4 mJ/m² (7%). In short cells of 17 wurtzites and PbTiO₃ the RPA's wall energies lay 3 to 14% over r²SCAN's, and its barriers within 9%. In AgI, CuI and CuBr its energies were 25 to 290% higher, and its barriers up to 41%. In nine fluorites its energies lay within 3%, but for the Pbca wall's, which were about 10 mJ/m² (35 to 71%) lower, and its barriers were up to 54% higher. In longer cells GaN's values moved by under 1%, and the energy and barrier of PbTiO₃'s 90° wall by 1.5 and 11%.", "series": ["The 180° wall on (11-20), the armchair inversion boundary, in bulk ZnO that is strained across its polar axis, changing the biaxial strain"], "lab_check": "No measured barrier or binding energy was found, nor any directly measured wall energy, so those are unchecked. The main method met five of six marks on walls' structure and gap, which were set beforehand. At GaN's (10-10) wall one domain's Ga layers lie 7.5 pm along c from the other's N layers, against a measured 8 ± 1 (7% less), and the wall expands by 4.7 pm, against 0 ± 4, which is the miss (1.7% of the planes' spacing; Labat et al., doi:10.1021/acsnano.5b03857). That plane is lower than (11-20), as is seen. The gap there is unchanged within 0.4%, where luminescence suggests a fall of 0.55% (arXiv:1607.04036). That met its mark only barely, so small changes of a gap shouldn't be trusted. In GaN with 31% Sc, the steps between facing columns are 2% larger for the metals, and 15% smaller for N, than those imaged in a film that its authors modelled at that share (arXiv:2312.08645).", "wall_energy_mJ_per_m2": {"r²SCAN+rVV10": 260.5, "r²SCAN": 234.4, "PBEsol": 224.9, "LDA": 261.1, "HSE06": 202.4}, "barrier_to_one_step_mJ_per_m2": {"r²SCAN+rVV10": 200.1, "r²SCAN": 194.4, "PBEsol": 192.5, "LDA": 215.0, "HSE06": 191.0}, "agreement": "The methods agree on the sign of the wall's energy, and span 22% of the largest value. The methods agree on the sign of the barrier, and span 11% of the largest value.", "frame": "The wall lies in the xy plane, with the domain A above it and B below, and a step moves it upwards, so that B grows. From the non-polar parent, A's cations are shifted against its anions towards +x, and B's towards −x, and at a 90° wall both towards +z as well. A row is a line of atoms along x.", "in_r²SCAN+rVV10": {"single_domain": {"lattice_Å": {"a": 3.129, "c": 5.355}, "tensile_stress_GPa": {"a": -6.8, "c": 0.0}, "change_of_polarisation_as_the_wall_passes_by_Berry_phases_µC_per_cm2": 198.0}, "expansion_across_the_wall_pm": 10, "offset_of_A's_cation_lattice_from_B's_along_x_and_y_pm": [80, 0], "rows_across_the_wall": {"columns": "element, height above the wall (Å), shift along x (Å) from the middle of its three anions in the basal plane and the two along c", "rows": ["Zn -5.5 -0.729", "Zn -5.5 -0.729", "Zn -3.9 -0.732", "Zn -3.9 -0.732", "Zn -2.3 -0.730", "Zn -2.3 -0.730", "Zn -0.8 -0.546", "Zn -0.8 -0.546", "Zn 0.8 0.546", "Zn 0.8 0.546", "Zn 2.3 0.730", "Zn 2.3 0.730", "Zn 3.9 0.732", "Zn 3.9 0.732", "Zn 5.5 0.729", "Zn 5.5 0.729"]}, "bonds_and_charges": {"about": "An ion's neighbours are the counter-ions within 1.27 times the mean of its three shortest bonds.", "in_a_domain": {"Zn": {"ions_by_number_of_neighbours": {"4": 2}, "shortest_mean_longest_bond_Å": [1.948, 1.948, 1.949], "least_and_most_Bader_charge": [1.29, 1.29]}, "O": {"least_and_most_Bader_charge": [-1.29, -1.29]}}, "within_2.9_Å_of_the_wall": {"Zn": {"ions_by_number_of_neighbours": {"4": 8}, "shortest_mean_longest_bond_Å": [1.908, 1.944, 2.003], "least_and_most_Bader_charge": [1.29, 1.29]}, "O": {"least_and_most_Bader_charge": [-1.3, -1.29]}}, "the_same_at_the_top_of_the_step": {"Zn": {"ions_by_number_of_neighbours": {"3": 1, "4": 7}, "shortest_mean_longest_bond_Å": [1.891, 1.94, 2.095], "least_and_most_Bader_charge": [1.28, 1.3]}, "O": {"least_and_most_Bader_charge": [-1.31, -1.29]}}}, "step": {"wall's_area_in_the_cell_Å2": 29.0, "images'_energies_meV": [0, 126, 305, 363, 319, 363, 313, 133, 0], "share_of_the_step's_dipole_by_formal_charges": [0.0, 0.12, 0.24, 0.35, 0.5, 0.65, 0.76, 0.88, 1.0], "furthest_move": "Zn, by 0.71 Å", "order": "The cell's 2 moving rows go one after another.", "field_that_would_tilt_every_image_below_the_start_to_first_order_MV_per_cm": 23.0}}, "in_r²SCAN": {"lattice_Å": {"a": 3.139, "c": 5.366}, "tensile_stress_GPa": {"a": -7.0, "c": 0.0}, "change_of_polarisation_as_the_wall_passes_by_Berry_phases_µC_per_cm2": 196.0}, "in_PBEsol": {"lattice_Å": {"a": 3.133, "c": 5.367}, "tensile_stress_GPa": {"a": -6.7, "c": 0.0}, "change_of_polarisation_as_the_wall_passes_by_Berry_phases_µC_per_cm2": 197.4}, "band_edges": {"about": "On the k-mesh, with the potentials lined up in the middles of the domains.", "r²SCAN+rVV10": {"gap_of_a_single_domain_eV": 1.168, "gap_of_the_cell_with_walls_eV": 1.169, "shifts_of_its_valence_and_conduction_edges_eV": [0.05, 0.05]}, "HSE06": {"gap_of_a_single_domain_eV": 2.497, "gap_of_the_cell_with_walls_eV": 2.516, "shifts_of_its_valence_and_conduction_edges_eV": [0.04, 0.06]}}, "structure_in_r²SCAN+rVV10": {"about": "The atoms within 5.5 Å of the plane where the domains were joined, in Å.", "cell": [[5.355, 0.0, 0.0], [0.0, 5.42, 0.0], [-0.001, 2.71, 23.666]], "atoms": ["Zn -0.482 1.719 -3.958", "Zn 2.195 3.522 -3.958", "O 0.248 3.524 -3.956", "O 2.926 1.717 -3.956", "Zn -0.479 4.430 -2.387", "Zn 2.199 0.811 -2.387", "O 0.255 0.810 -2.395", "O 2.932 4.431 -2.395", "Zn -0.432 1.736 -0.850", "Zn 2.246 3.505 -0.850", "O 0.243 3.521 -0.845", "O 2.920 1.720 -0.845", "Zn 0.265 4.446 0.860", "Zn 2.942 0.795 0.860", "O -0.410 0.811 0.855", "O 2.268 4.430 0.855", "Zn 0.312 1.720 2.397", "Zn 2.990 3.521 2.397", "O -0.421 3.520 2.406", "O 2.256 1.721 2.406", "Zn 0.315 4.429 3.968", "Zn 2.993 0.812 3.968", "O -0.416 0.814 3.966", "O 2.262 4.427 3.966"]}, "run_times": ["r²SCAN+rVV10 relaxation of the unit cell in our DFT code, with starts or steps proposed by the learned potential PET-MAD, and its Berry phases, 2 runs (4 atoms): 22 to 23 s each on 8 vCPUs (AMD EPYC).", "r²SCAN+rVV10 relaxations and elastic bands of a clean wall in our DFT code, with starts or steps proposed by the learned potential PET-MAD (60 atoms): 826 s on 8 vCPUs (AMD EPYC).", "r²SCAN+rVV10 single points in our DFT code, with a search for lower electronic states (60 atoms): 65 s on 8 vCPUs (AMD EPYC).", "LDA relaxation of the unit cell in our DFT code, with starts or steps proposed by the learned potential PET-MAD, and its Berry phases, 2 runs (4 atoms): 22 to 41 s each on 8 vCPUs (AMD EPYC).", "LDA single points in our DFT code, with a search for lower electronic states (60 atoms): 55 s on 8 vCPUs (AMD EPYC).", "HSE06 relaxation of the unit cell in our DFT code, with starts or steps proposed by the learned potential PET-MAD, 2 runs (4 atoms): 25 to 36 s each on 8 vCPUs (AMD EPYC).", "HSE06 single points in our DFT code, with a search for lower electronic states (60 atoms): 29 s on one H200.", "r²SCAN relaxation of the unit cell in our DFT code, with starts or steps proposed by the learned potential PET-MAD, and its Berry phases, 2 runs (4 atoms): 23 s each on 8 vCPUs (AMD EPYC).", "r²SCAN relaxations and elastic bands of a clean wall in our DFT code, with starts or steps proposed by the learned potential PET-MAD (60 atoms): 473 s on 8 vCPUs (AMD EPYC).", "r²SCAN single points in our DFT code, with a search for lower electronic states (60 atoms): 57 s on 8 vCPUs (AMD EPYC).", "PBEsol relaxation of the unit cell in our DFT code, with starts or steps proposed by the learned potential PET-MAD, and its Berry phases, 2 runs (4 atoms): 19 to 30 s each on 8 vCPUs (AMD EPYC).", "PBEsol relaxations and elastic bands of a clean wall in our DFT code, with starts or steps proposed by the learned potential PET-MAD (60 atoms): 497 s on 8 vCPUs (AMD EPYC).", "PBEsol single points in our DFT code, with a search for lower electronic states (60 atoms): 45 s on 8 vCPUs (AMD EPYC)."]}